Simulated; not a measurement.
{"property": "binding energies and charge levels of a defect pair", "host": "germanium", "formula": "Ge", "space_group": "Fd-3m", "defect": "N on a site of Ge next to Sn on a site of Ge", "symbol": "N_Ge–Sn_Ge", "method": "The defects' values and the gaps are calculated by DFT, and not measured. The main ones are the hybrid HSE06's, with r²SCAN's beside them where those were obtained. The program is the DFT code, a plane-wave PAW code, at 420 eV, with one mean-value k-point in each supercell. In every functional the cell is held at r²SCAN's lattice, and the host's sites and the distances between them are r²SCAN's. At each charge r²SCAN relaxed many starts in the small cell (sites, bonds made or broken, spins and random moves), and the best of those in the main cell. HSE06 then relaxed the best few at the charges that might be stable, with further starts where a carrier might settle on one atom. In the main cell the lowest states' energies add r²SCAN's change from that k-point to a 2×2×2 mesh. Charged cells have Kumagai and Oba's correction (Phys. Rev. B 89, 195205), by our own code, with the static permittivity. Band edges are the perfect crystal's in the same functional, a hybrid's from a coarse mesh plus r²SCAN's change to a fine one, and they aren't shifted to the measured gap. As a check of the size, r²SCAN's lowest structures were relaxed again in the large cell. There is no spin–orbit coupling, dispersion term or vibrational energy. Each run's spin is collinear and fixed. Open shells with no net spin were tried only on dangling bonds in a covalent crystal, or where some moments had turned over by themselves. Holes on separate anions were mostly tried only with parallel spins, so their net spin is undecided.", "known_error": "Against 60 measured levels of pairs, most of them in Si and none a deep one in an oxide, this method's HSE06 missed by 0.09 eV on average and by at most 0.42, so close levels or spins may be in the wrong order, and 14 of the 60 came out metastable or at or beyond a band's edge. Against 18 measured binding energies HSE06 missed by 0.21 eV on average and by at most 0.74, nearly always binding too strongly. Other functionals' values weren't checked against measurements. Levels in wide-gap oxides and nitrides are probably less sure, since they move with the share of exact exchange. The large cell moved about 95% of r²SCAN's levels and bindings by 0.09 eV or less, though it tends to move a layered host's further. Searching 61 defects again, with three times the random moves, found a lower state in HSE06 for 5 of them, by 0.2 to 0.5 eV, and at 7 of 183 stable charges.", "definitions": "The two parts are nearest neighbours of their kinds of site, and an interstitial lies beside its partner or on an atom beside it. A binding energy is the separate parts' energy less the pair's, so it's positive where they attract. At a fixed charge the parts share it in the cheapest way that their counted states allow, which may leave a hole (h⁺) or an electron (e⁻) to the crystal. At a given Fermi level each has its own stable charge, and electrons come and go at that level. A neutral defect is the lowest of its neutral state and its charged ones with their carriers given to the crystal, at the band's edge or self-trapped. Each charge has the lowest sites, shape and spin that were found for it, so a level may join states on unlike sites. Levels are thermodynamic. Stable charges, structures and unlabelled values are HSE06's. A level at or just beyond an edge is of a localised state, and may lie inside the real gap, above all where HSE06's is too narrow. Another functional's values are for the same charges, from its own valence band, and may lie outside its own gap. They're left out where no such state was obtained in it, or its lowest isn't counted. A state isn't counted if a carrier has over 30% of its weight spread on the far half of the atoms, so shallow, hydrogen-like levels are missing, and such a donor or acceptor shows as charged across the gap. Nor is one in which the host breaks down at an extreme charge, by joining its anions with more holes than the parts bring or by further atoms leaving their sites, though most that have a milder charge's shape do count, as do most pairs with v_O at +2. Such states weren't searched in full. A state's energy is its cell's less the perfect cell's, with its electrons exchanged at the valence band's top and no reservoir for its atoms. Its nearest atoms are in Å from its middle. An atom's moment is the spin in its share of the cell, which can be a neighbour's dangling bond's. A small v is a vacancy.", "notes_with_values_in_HSE06_unless_they_name_another_method": [], "band_gap_eV": {"HSE06": 0.75, "r2SCAN": 0.35}, "binding_energies": {"at_fixed_charge": [{"reaction": "N_Ge(+1) + Sn_Ge(0) → N_Ge–Sn_Ge(+1)", "binding_eV": {"HSE06": 0.51, "r2SCAN": 0.53, "r2SCAN_in_the_large_cell": 0.51}}, {"reaction": "N_Ge(0) + Sn_Ge(0) → N_Ge–Sn_Ge(0)", "binding_eV": {"HSE06": 0.47, "r2SCAN": 0.48, "r2SCAN_in_the_large_cell": 0.47}}, {"reaction": "N_Ge(-1) + Sn_Ge(0) → N_Ge–Sn_Ge(-1)", "binding_eV": {"HSE06": 0.39, "r2SCAN": 0.42, "r2SCAN_in_the_large_cell": 0.27}}], "by_fermi_level_in_HSE06": [{"fermi_level": "the valence band's top", "reaction": "N_Ge(+1) + Sn_Ge(0) → N_Ge–Sn_Ge(+1)", "binding_eV": {"HSE06": 0.51}}, {"fermi_level": "mid-gap", "reaction": "N_Ge(0) + Sn_Ge(0) → N_Ge–Sn_Ge(0)", "binding_eV": {"HSE06": 0.47}}, {"fermi_level": "the conduction band's bottom", "reaction": "N_Ge(-1) + Sn_Ge(0) → N_Ge–Sn_Ge(-1)", "binding_eV": {"HSE06": 0.39}}], "between_neutral_defects_in_HSE06": {"binding_eV": {"HSE06": 0.47}, "with_their_carriers_in_the_crystal": []}, "further_apart_in_r2SCAN": {"charge": 1, "about": "Some pairings beyond nearest neighbours, on the nearest pair's kinds of site, each relaxed once at its spin, with no search. A negative energy means that it's bound more strongly.", "pairings": [{"sites_apart_Å": 4.01, "energy_above_the_nearest_pair_eV": {"r2SCAN": 0.46}}, {"sites_apart_Å": 4.71, "energy_above_the_nearest_pair_eV": {"r2SCAN": 0.57}}, {"sites_apart_Å": 5.68, "energy_above_the_nearest_pair_eV": {"r2SCAN": 0.53}}]}}, "stable_charges_in_HSE06": [1, 0, -1], "charge_transition_levels": [{"transition": "(+1/0)", "above_valence_band_eV": {"HSE06": 0.35, "r2SCAN": 0.11, "r2SCAN_in_the_large_cell": 0.18}, "below_conduction_band_in_HSE06_eV": 0.4}, {"transition": "(0/-1)", "above_valence_band_eV": {"HSE06": 0.46, "r2SCAN": 0.31, "r2SCAN_in_the_large_cell": 0.41}, "below_conduction_band_in_HSE06_eV": 0.29}], "parts_alone": {"N_Ge": {"stable_charges_in_HSE06": [1, 0, -1], "charge_transition_levels": [{"transition": "(+1/0)", "above_valence_band_eV": {"HSE06": 0.31, "r2SCAN": 0.06, "r2SCAN_in_the_large_cell": 0.13}, "below_conduction_band_in_HSE06_eV": 0.44}, {"transition": "(0/-1)", "above_valence_band_eV": {"HSE06": 0.38, "r2SCAN": 0.24, "r2SCAN_in_the_large_cell": 0.22}, "below_conduction_band_in_HSE06_eV": 0.37}]}, "Sn_Ge": {"stable_charges_in_HSE06": [0], "charge_transition_levels": []}}, "states": [{"method": "HSE06, with r²SCAN's change to the finer mesh in its energy", "charge": 1, "stable_for_fermi_levels_eV": [0.0, 0.35], "net_spin_μB": 0, "structure": "One Sn lies 0.30 Å from a 4-fold site of Ge, with 1 N at 2.29 Å and 3 Ge at 2.64 Å. One N lies on a 4-fold site of Ge, with 3 Ge at 2.09 to 2.10 Å and 1 Sn at 2.29 Å. Those two atoms are 2.29 Å apart.", "energy_eV": {"HSE06": 2181.838}, "of_which_Kumagai_Oba_correction_eV": 0.053, "nearest_atoms": ["Sn -0.66 0.66 -0.66", "N 0.66 -0.66 0.66", "Ge 1.83 0.62 1.83", "Ge 1.83 -1.83 -0.62", "Ge -0.62 -1.84 1.84", "Ge -2.27 -0.68 -2.27", "Ge -2.27 2.27 0.68", "Ge 0.68 2.28 -2.27"]}, {"method": "HSE06, with r²SCAN's change to the finer mesh in its energy", "charge": 0, "stable_for_fermi_levels_eV": [0.35, 0.46], "net_spin_μB": 1, "structure": "One N lies on a 4-fold site of Ge, with 3 Ge at 2.10 Å and 1 Sn at 2.27 Å. One Sn lies 0.32 Å from a 4-fold site of Ge, with 1 N at 2.27 Å and 3 Ge at 2.64 Å. Those two atoms are 2.27 Å apart. No atom near it has a moment of 0.1 μB.", "energy_eV": {"HSE06": 2182.186}, "of_which_Kumagai_Oba_correction_eV": 0, "nearest_atoms": ["N 0.66 0.66 -0.66", "Sn -0.66 -0.66 0.66", "Ge -0.64 1.82 -1.82", "Ge 1.82 -0.64 -1.82", "Ge 1.82 1.82 0.65", "Ge 0.66 -2.27 2.27", "Ge -2.27 -2.27 -0.66", "Ge -2.27 0.66 2.27"], "next_state_found": {"method": "HSE06, with r²SCAN's change to the finer mesh in its energy", "higher_by_eV": {"HSE06": 0.09}, "net_spin_μB": 1, "structure": "One N lies 0.49 Å from a 4-fold site of Ge, with 2 Ge at 1.94 Å and 1 Sn at 2.17 Å. One Sn lies 0.36 Å from a 4-fold site of Ge, with 1 N at 2.17 Å and 3 Ge at 2.62 to 2.65 Å. Those two atoms are 2.17 Å apart. Its largest moments, in μB, are 0.41 on Ge and 0.17 on N."}}, {"method": "HSE06, with r²SCAN's change to the finer mesh in its energy", "charge": -1, "stable_for_fermi_levels_eV": [0.46, 0.75], "net_spin_μB": 0, "structure": "One N lies 0.98 Å from a 4-fold site of Ge, with 2 Ge at 1.90 Å and 1 Sn at 2.13 Å. One Sn lies 0.50 Å from a 4-fold site of Ge, with 1 N at 2.13 Å and 6 Ge at 2.66 to 3.41 Å. Those two atoms are 2.13 Å apart.", "energy_eV": {"HSE06": 2182.643}, "of_which_Kumagai_Oba_correction_eV": 0.083, "nearest_atoms": ["N -0.35 -0.35 -0.94", "Sn 0.35 0.35 0.94", "Ge -1.90 0.50 -1.62", "Ge 0.50 -1.90 -1.62", "Ge 2.04 2.04 -0.22", "Ge -0.90 2.00 2.62", "Ge 2.00 -0.90 2.62", "Ge -1.98 -1.98 1.21", "Ge 2.09 -0.74 -3.08", "Ge -0.74 2.09 -3.08"], "next_state_found": {"method": "HSE06, with r²SCAN's change to the finer mesh in its energy", "higher_by_eV": {"HSE06": 0.11}, "net_spin_μB": 0, "structure": "One N lies on a 4-fold site of Ge, with 3 Ge at 2.10 to 2.11 Å and 1 Sn at 2.25 Å. One Sn lies 0.34 Å from a 4-fold site of Ge, with 1 N at 2.25 Å and 3 Ge at 2.63 Å. Those two atoms are 2.25 Å apart."}}], "search": {"charges_tried": [-3, -2, -1, 0, 1, 2, 3], "r2SCAN_relaxations_in_the_small_cell": 392, "r2SCAN_relaxations_in_the_main_cell": 27, "HSE06_relaxations": 6}, "host_crystal": {"lattice": "relaxed in r²SCAN", "primitive_cell_Å": ["0.0000 2.8377 -2.8377", "-2.8373 -2.8377 0.0000", "0.0000 2.8377 2.8377"], "atoms_Å": ["Ge -2.1280 0.7094 -2.1283", "Ge -0.7093 2.1283 2.1283"], "static_permittivity_in_r2SCAN_xx_yy_zz": [17.6, 17.6, 17.6], "supercells": {"small": {"atoms": 64, "nearest_image_Å": 11.3}, "main": {"atoms": 216, "nearest_image_Å": 17.0, "matrix": [[3, 6, 3], [3, 0, 3], [3, 0, -3]], "k_point": [0.23, -0.23, -0.25]}, "large": {"atoms": 440, "nearest_image_Å": 23.7}}}, "run_times": ["search of many r²SCAN relaxations, four at a time, in the small cell, 10 runs (64 atoms): 1,133 to 2,691 s each on 16 vCPUs (AMD EPYC).", "r²SCAN relaxation, in the main cell: 79 s on 32 vCPUs (AMD EPYC).", "r²SCAN relaxation, in the main cell, 30 runs: 6 to 15 s each on one H100.", "HSE06 band edges, in the primitive cell (2 atoms): 10 s on 32 vCPUs (AMD EPYC).", "r²SCAN band edges, in the primitive cell, 2 runs (2 atoms): 6 to 20 s each on 32 vCPUs (AMD EPYC).", "HSE06 relaxation, in the main cell, 7 runs: 16 to 43 s each on one H100.", "r²SCAN single point, in the main cell on 2×2×2 k-points: 239 s on 32 vCPUs (AMD EPYC).", "r²SCAN single point, in the main cell on 2×2×2 k-points, 14 runs: 11 to 20 s each on one H100.", "r²SCAN single point, in the main cell, 6 runs: 5 to 8 s each on one H100.", "r²SCAN relaxation, in the large cell, 4 runs: 14 to 33 s each on one H100."]}